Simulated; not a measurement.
{"what": "The passage of one Cs atom through monolayer 1H-WSe₂ with one Se vacancy in the upper face.", "series": ["Metals through monolayer 1H-WSe₂ with one Se vacancy in the upper face (the metal changes)", "Cs through openings in monolayer 1H-WSe₂ (the opening changes)", "Cs through sheets with one chalcogen vacancy in the upper face (the sheet changes)"], "method": "Plane-wave PAW DFT in our DFT code, with a smooth cutoff about 450 eV, Gaussian smearing of 0.01 eV, a dipole correction and a search for lower electronic states at each minimum and top. Structures, and every value that names no other method, are from r²SCAN+rVV10 on Γ alone, at its own lattice constant. The values of HSE06+rVV10, rev-vdW-DF2, RPBE are single points at those structures, and not their own minima or saddles. HSE06's rVV10 has our DFT code's own fitted damping. RPBE has no dispersion. Each value under energies includes the change that r²SCAN+rVV10 gave on a Γ-centred 3×3 k-mesh. The periodic cell is neutral, with one guest, and the sheet free-standing, with no substrate, metal film or field. Energies are static, with no zero-point or thermal terms, and with collinear spin and no spin–orbit coupling.", "search": "The learned potential PET-MAD-S 1.6 proposed the structures: it dropped the atom on up to ten spots of each face (or of one, where they're alike) and put it at 16 random places in the sheet, all within 2.5 Å of the defect's middle, and relaxed 7 ways through, of which 2 had their minima relaxed in DFT. The minima and tops given here were then relaxed in r²SCAN+rVV10, with every atom free and the cell fixed, the tops by a climbing elastic band. The atom was also dropped into the widest channel in r²SCAN+rVV10 itself. The path is the lowest over all those hops, which may be joined through copies by symmetry. Hops that looked far lower than the highest weren't climbed. No path was tried on which the atom stays behind in place of one of the sheet's, so a lower route may exist.", "lab_check": "The barriers are unchecked, as we found no measured one for a metal's passage through a known opening. Against related measurements, mostly on supported sheets or bulk crystals, r²SCAN+rVV10 missed two of our marks. Taking a top under the free atom's energy plus 0.3 eV as passable, it gave 4 of 5 reported outcomes (3 of them inferred with DFT's help), but not the only one that was blocked, Au at bilayer silica. For K on graphene it gave a binding 46% (0.46 eV) stronger, and a height just over 7% lower, than those on graphite, against marks of 25% and 7%. It met our marks on 6 bond lengths in graphene's holes (1.2% off on average; 4 are EXAFS fits of N-doped carbon powders) and on adatoms' sites and magnetism (5 of 6 right, but not Co's site).", "known_errors": "The search can miss a lower path or minimum. A second one, with other random starts and twice the effort, moved 5 of 58 random cases' barriers by over 0.1 eV: one down by 0.4 eV (53%), and four up by 8 to 14%. Another learned potential led DFT to a barrier over 0.1 eV lower in 2 of 27 (by 4 to 5%), and to such a deeper minimum in 1 of 28 (by 7% of its binding). Cells about twice as large moved 10 barriers by 0.05 eV on average (1.5% of their mean, but 45% of the smallest), and their binding energies by up to 7%, though the cases that depend most on the k-mesh weren't among them. In 4 cases VASP, on the same structures, differed by up to 0.02 eV in the barrier (at most 8%) and up to 0.13 eV in the binding energy (29% of that one).", "definitions": "A minimum counts if the guest has pulled none of the sheet's atoms from its place and lies within 3.3 Å of the defect's axis, or else only where no other was found. A landing is the lowest such one that an atom dropped from that side relaxed into, which can lie within the sheet, or at which the proposed paths stopped at over 2.2 Å from the middle on that side, if the way from there has the same top. A barrier is the path's top over that landing, so it leaves out the energy to get away again afterwards. The binding energy is the free atom's and the empty sheet's, less that of the deepest minimum that counts, which needn't lie on the path. A height is over the sheet's middle plane, as that lies about the atom. The solid metal is bcc Cs.", "empty_sheet": {"cell": "W27Se53", "unstrained_lattice_constant_A": 3.299, "faces_are_alike": false, "widest_straight_channel_radius_to_the_nuclei_A": 1.81, "cell_moment_muB": {"r²SCAN+rVV10": 0.0, "HSE06+rVV10": 0.0, "rev-vdW-DF2": 0.0, "RPBE": 0.0}, "highest_filled_and_lowest_empty_level_from_the_upper_vacuum_eV": {"r²SCAN+rVV10": [-5.37, -4.03], "HSE06+rVV10": [-5.6, -3.85]}, "about": "This is the lowest form that was found from starts near the plain cut. One whose atoms have hopped to other sites could be lower.", "largest_move_as_the_opening_relaxed_A": 0.21}, "free_atom_moment_muB": {"r²SCAN+rVV10": 1.0, "HSE06+rVV10": 1.0, "rev-vdW-DF2": 1.0, "RPBE": 1.0}, "energies": {"barrier_from_above_eV": {"r²SCAN+rVV10": 10.61, "HSE06+rVV10": 10.17, "rev-vdW-DF2": 10.22, "RPBE": 10.67}, "barrier_from_below_eV": {"r²SCAN+rVV10": 10.08, "HSE06+rVV10": 9.62, "rev-vdW-DF2": 9.7, "RPBE": 10.27}, "binding_energy_eV": {"r²SCAN+rVV10": 2.68, "HSE06+rVV10": 2.73, "rev-vdW-DF2": 2.29, "RPBE": 1.73}, "top_over_the_free_atom_eV": {"r²SCAN+rVV10": 7.93, "HSE06+rVV10": 7.45, "rev-vdW-DF2": 7.93, "RPBE": 8.93}, "deepest_minimum_over_the_solid_metal_eV": {"r²SCAN+rVV10": -1.9}, "top_over_the_solid_metal_eV": {"r²SCAN+rVV10": 8.71}, "deepest_minimum_over_an_adatom_on_the_perfect_sheet_eV": {"r²SCAN+rVV10": -1.22, "HSE06+rVV10": -1.31, "rev-vdW-DF2": -1.17, "RPBE": -1.11}, "top_over_an_adatom_on_the_perfect_sheet_eV": {"r²SCAN+rVV10": 9.39, "HSE06+rVV10": 8.86, "rev-vdW-DF2": 9.05, "RPBE": 9.56}}, "agreement": {"barrier_from_above": "The 4 functionals span 0.50 eV (5% of r²SCAN+rVV10's value), and agree on the sign.", "binding_energy": "The 4 functionals span 1.00 eV (37% of r²SCAN+rVV10's value), and agree on the sign.", "top_over_the_free_atom": "The 4 functionals span 1.48 eV (19% of r²SCAN+rVV10's value), and agree on the sign."}, "rates": {"about": "log₁₀ of the passages a second of an atom at the upper landing, by Arrhenius's law with an assumed, and not calculated, attempt frequency of 10¹³ per second. It leaves out getting away on the far side, and the atom's leaving by easier ways.", "at_100_C": {"r²SCAN+rVV10": -130.3, "HSE06+rVV10": -124.4, "rev-vdW-DF2": -125.0, "RPBE": -131.1, "spread_in_decades": 6.8}, "at_400_C": {"r²SCAN+rVV10": -66.4, "HSE06+rVV10": -63.1, "rev-vdW-DF2": -63.5, "RPBE": -66.9, "spread_in_decades": 3.7}}, "landing_from_above": {"height_A": 3.74, "nearest_neighbours_A": {"Se": [3.71, 3.71, 3.77, 3.77, 3.77, 3.78], "W": [4.08, 4.13, 4.13]}, "guest_hirshfeld_moment_muB": 0.01, "guest_bader_charge_e": 0.85, "largest_move_of_a_sheet_atom_A": 0.09, "cell_moment_muB": {"r²SCAN+rVV10": 1.0, "HSE06+rVV10": 1.0, "rev-vdW-DF2": 1.0, "RPBE": 1.0}, "highest_filled_and_lowest_empty_level_from_the_upper_vacuum_eV": {"r²SCAN+rVV10": [-3.82, -3.18], "HSE06+rVV10": [-4.12, -3.02]}}, "landing_from_below": {"height_A": -4.59, "nearest_neighbours_A": {"Se": [3.48, 3.5, 3.52]}, "guest_hirshfeld_moment_muB": 0.0, "guest_bader_charge_e": 0.89, "largest_move_of_a_sheet_atom_A": 0.1, "cell_moment_muB": {"r²SCAN+rVV10": 1.0, "HSE06+rVV10": 1.0, "rev-vdW-DF2": 1.0, "RPBE": 1.0}, "highest_filled_and_lowest_empty_level_from_the_upper_vacuum_eV": {"r²SCAN+rVV10": [-4.49, -3.83], "HSE06+rVV10": [-4.79, -3.67]}}, "top_of_the_path": {"height_A": -1.36, "nearest_neighbours_A": {"Se": [2.72, 2.97, 2.98, 3.44, 3.45], "W": [2.75, 3.1, 3.16, 3.82, 3.83]}, "guest_hirshfeld_moment_muB": 0.08, "guest_bader_charge_e": 0.57, "sheet_bonds_opened": ["Se–W from 2.50 to 5.46 Å"], "sheet_bonds_made": ["Se–W from 4.31 to 2.76 Å", "Se–W from 4.24 to 2.60 Å"], "largest_move_of_a_sheet_atom_A": 1.73, "cell_moment_muB": {"r²SCAN+rVV10": 1.0, "HSE06+rVV10": 1.0, "rev-vdW-DF2": 1.0, "RPBE": 1.0}, "highest_filled_and_lowest_empty_level_from_the_upper_vacuum_eV": {"r²SCAN+rVV10": [-4.84, -4.4], "HSE06+rVV10": [-5.13, -4.31]}, "energy_of_bending_the_sheet_alone_eV": 7.52}, "path": {"about": "From above to below, in r²SCAN+rVV10, without the finer mesh. Energies count from the landing from above, and the images' include the smearing's entropy.", "steps": [{"minimum_eV": 0.0, "height_A": 3.74, "nearest_neighbours_A": {"Se": [3.71, 3.71, 3.77, 3.77, 3.77, 3.78], "W": [4.08, 4.13, 4.13]}}, {"hop": "climbed", "top_eV": 10.53, "images_height_A": [3.74, 3.27, 2.18, 0.62, -1.36, -3.18, -4.41, -4.44, -4.59], "images_eV": [0.0, 2.87, 5.43, 8.64, 10.53, 7.2, 4.01, 3.15, 0.54], "images_cell_moment_muB": [1.0, 1.0, 1.0, 1.0, 1.0, 1.0, 1.0, 1.0, 1.0]}, {"minimum_eV": 0.54, "height_A": -4.59, "nearest_neighbours_A": {"Se": [3.48, 3.5, 3.52]}}], "crosses_this_far_from_the_axis_A": 0.8, "higher_paths_tops_eV": [12.03]}, "structures": {"about": "Cartesian positions in Å, from r²SCAN+rVV10, of the guest and of 24 of the sheet's atoms about its way.", "cell": [[14.846, 8.572, 0.0], [-14.846, 8.572, 0.0], [0.0, 0.0, 17.0]], "empty": ["W 3.27 -1.89 -0.04", "W 1.53 0.88 -0.10", "Se 3.18 0.00 1.62", "Se 3.28 0.02 -1.70", "W 4.92 0.96 0.00", "W -1.53 0.88 -0.10", "Se 0.00 0.00 -1.87", "W -3.29 3.78 0.00", "Se -1.59 2.75 1.62", "Se -1.66 2.83 -1.70", "W 0.00 3.77 -0.04", "Se 1.59 2.75 1.62", "Se 1.66 2.83 -1.70", "W 3.29 3.78 0.00", "Se 4.93 2.85 1.68", "Se 4.95 2.86 -1.65", "W -3.27 -1.89 -0.04", "Se -1.59 -2.75 1.62", "Se -1.62 -2.85 -1.70", "W 0.00 -1.77 -0.10", "Se 1.59 -2.75 1.62", "Se 1.62 -2.85 -1.70", "Se -3.18 0.00 1.62", "Se -3.28 0.02 -1.70"], "landing_from_above": ["Cs 0.05 -0.02 3.60", "W 3.27 -1.89 -0.03", "W 1.55 0.97 -0.13", "Se 3.17 0.03 1.60", "Se 3.30 0.01 -1.70", "W 4.93 0.96 0.00", "W -1.50 0.86 -0.08", "Se 0.02 -0.01 -1.86", "W -3.28 3.78 0.02", "Se -1.57 2.75 1.62", "Se -1.65 2.82 -1.68", "W 0.02 3.79 -0.04", "Se 1.60 2.79 1.63", "Se 1.67 2.88 -1.73", "W 3.29 3.80 0.00", "Se 4.93 2.85 1.67", "Se 4.96 2.86 -1.66", "W -3.28 -1.91 -0.04", "Se -1.62 -2.79 1.63", "Se -1.66 -2.89 -1.73", "W -0.07 -1.82 -0.12", "Se 1.56 -2.76 1.60", "Se 1.63 -2.86 -1.70", "Se -3.17 -0.02 1.63", "Se -3.27 0.02 -1.68"], "landing_from_below": ["Cs 1.81 0.99 -4.68", "W 3.26 -1.90 -0.03", "W 1.52 0.98 -0.13", "Se 3.15 0.03 1.59", "Se 3.30 0.00 -1.69", "W 4.93 0.96 0.00", "W -1.49 0.88 -0.08", "Se 0.00 -0.03 -1.86", "W -3.28 3.79 0.01", "Se -1.57 2.76 1.63", "Se -1.66 2.83 -1.69", "W 0.00 3.80 -0.04", "Se 1.59 2.78 1.63", "Se 1.67 2.90 -1.72", "W 3.29 3.80 0.00", "Se 4.93 2.85 1.67", "Se 4.96 2.86 -1.66", "W -3.27 -1.90 -0.04", "Se -1.60 -2.78 1.62", "Se -1.66 -2.89 -1.73", "W -0.05 -1.84 -0.14", "Se 1.56 -2.77 1.60", "Se 1.64 -2.88 -1.72", "Se -3.16 -0.01 1.62", "Se -3.27 0.02 -1.68"], "top_of_the_path": ["Cs 0.99 0.58 -1.64", "W 3.41 -1.97 -0.13", "W 3.02 1.75 -0.21", "Se 3.37 -0.05 1.50", "Se 3.87 -0.13 -1.82", "W 5.36 0.73 0.03", "W -1.90 0.60 -0.51", "Se -1.15 -0.68 -2.76", "W -3.23 3.71 -0.05", "Se -1.48 2.45 1.32", "Se -1.64 2.81 -1.85", "W -0.01 3.95 -0.14", "Se 1.63 2.96 1.49", "Se 1.82 3.43 -1.82", "W 3.32 4.28 0.03", "Se 4.82 2.78 1.62", "Se 4.93 2.85 -1.58", "W -3.48 -2.03 -0.13", "Se -1.74 -2.78 1.53", "Se -2.01 -3.21 -1.86", "W -0.47 -1.96 -0.45", "Se 1.39 -2.52 1.34", "Se 1.60 -2.81 -1.82", "Se -3.23 -0.11 1.48", "Se -3.77 -0.15 -1.86"]}, "run_times": ["relaxation with r²SCAN+rVV10 in our DFT code (3 atoms): 8 s on 8 vCPUs (AMD EPYC).", "starting structures, relaxed by the learned potential PET-MAD-S 1.6 (80 atoms): 46 s on 4 vCPUs (AMD EPYC).", "r²SCAN+rVV10 relaxations in our DFT code, with searches for lower electronic states, 23 runs (80 to 81 atoms): 137 to 637 s each on 16 vCPUs (AMD EPYC, Intel Xeon).", "a search for resting places and paths, by the learned potential PET-MAD-S 1.6 (81 atoms): 1,123 s on 8 vCPUs (Intel Xeon).", "r²SCAN+rVV10 climbing elastic band in our DFT code, with a search for lower electronic states at its top, 2 runs (81 atoms): 2,591 to 3,205 s each on 16 vCPUs (AMD EPYC).", "single points in our DFT code, with searches for lower electronic states, by r²SCAN+rVV10, rev-vdW-DF2, RPBE, 5 runs (1 to 81 atoms): 65 to 1,636 s each on 16 vCPUs (AMD EPYC, Intel Xeon).", "HSE06+rVV10 single point in our DFT code, started from r²SCAN+rVV10's, with searches for lower electronic states, 4 runs (80 to 81 atoms): 42 to 145 s each on one H100.", "single points in our DFT code, with searches for lower electronic states, by r²SCAN+rVV10 (80 atoms): 1,095 s on 16 vCPUs (AMD EPYC).", "HSE06+rVV10 single point in our DFT code, started from r²SCAN+rVV10's, with searches for lower electronic states (1 atoms): 26 s on one H200.", "r²SCAN+rVV10 relaxation of the solid metal in our DFT code (1 atoms): 25 s on 8 vCPUs (Intel Xeon)."]}